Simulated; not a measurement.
{"formula": "TaIrGe", "space_group": "F-43m", "property": "effective masses", "method": {"name": "r²SCAN without spin–orbit coupling or phonons, as the bare bands' conductivity masses, averaged over each edge's carriers at 300 K", "program": "The DFT code and BoltzTraP2 26.3.1", "known_error": "In our tests against HSE06 with spin–orbit coupling, r²SCAN's mean masses were 8% off for the electrons of 12 semiconductors and 13% off for the holes of nine, which were mostly too light."}, "notes": ["The distance to the next band is the least at one k-point, among the states within 0.1 eV of the edge.", "Spin–orbit coupling on its heavy atoms can change the masses markedly.", "Spin–orbit coupling splits a degenerate valence top, and in our tests on nine cubic crystals made the holes' density-of-states mass 1.8 times lighter.", "The remaining notes are on the crystal's structure and ground state.", "In an intermetallic compound, boride, carbide or silicide of a transition metal, the gap in r²SCAN can be too wide as well as too narrow."], "structure": {"cell": {"a": 5.984}, "sites": [["Ta", "4a", 0, 0, 0], ["Ir", "4c", 0.25, 0.25, 0.25], ["Ge", "4b", 0.5, 0.5, 0.5]], "relaxed_in": "r²SCAN", "starting_structure": "a calculated one from the Alexandria database"}, "values": {"electron_mass_mₑ": 0.3, "electron_density_of_states_mass_mₑ": 0.65, "effective_density_of_conduction_states_at_300_K_per_cm3": 1.3e+19, "conduction_bottom_at": "X", "distance_to_the_next_conduction_band_eV": 0.99, "hole_mass_mₑ": 0.72, "hole_density_of_states_mass_mₑ": 3.0, "effective_density_of_valence_states_at_300_K_per_cm3": 1.3e+20, "valence_top_at": "L", "distance_to_the_next_valence_band_eV": 0.0}, "ground_state": {"method": "r²SCAN", "program": "dft", "energy_above_hull_meV_per_atom": 0, "magnetic_order": "none"}, "notes_on_the_results": {"notes": ["Two bands meet at the valence top, to within 5 meV."]}, "run_times": {"this_property": ["r²SCAN single point with band energies, 6 runs (3 atoms, 6×6×6 k-mesh): from 5 s (bands at 45 k-points) to 13 s (bands at 320 k-points) on 4 vCPUs (AMD EPYC), summing to 48 s.", "BoltzTraP2, band interpolation and Boltzmann transport (3 atoms, 4 bands, 612 irreducible k-points): 56 s on 4 vCPUs (AMD EPYC).", "Together these used 6.9 vCPU-minutes."]}}